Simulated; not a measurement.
{"formula": "Fe2Al5", "space_group": "P6_3/mmc", "property": "band gap", "method": {"name": "HSE06, without phonons or spin–orbit coupling", "program": "dft", "known_error": "In our tests HSE06 closed several narrow gaps, of up to 0.3 eV, and an optical one of 0.75 eV. A zero can also be false where the real crystal has a lower symmetry."}, "notes": ["The remaining notes are on the crystal's structure and ground state.", "r²SCAN puts the magnetic metals Cr, Fe and Co too low in energy beside many of their compounds, so one that has been made can seem unstable, most of all where that element is among its competing phases.", "r²SCAN can give a metal moments that are too large, or that the real one lacks, and can choose the wrong order."], "values": {"band_gap_eV": 0.0}, "structure": {"cell": {"a": 7.599, "c": 7.802}, "sites": [["Fe", "2c", "1/3", "2/3", 0.25], ["Fe", "6h", 0.8792, 0.7584, 0.25], ["Al", "2a", 0, 0, 0], ["Al", "6h", 0.5319, 0.0638, 0.25], ["Al", "12k", 0.1981, 0.3962, 0.0514]], "relaxed_in": "r²SCAN", "starting_structure": "a guess, made by putting other elements into another crystal's structure, and relaxing or resizing it with learned potentials"}, "ground_state": {"method": "r²SCAN", "program": "dft", "energy_above_hull_meV_per_atom": 14, "band_gap_eV": 0.0, "magnetic_order": "antiferromagnetic"}, "notes_on_the_results": {"notes": ["The valence and conduction bands overlap, by at least 0.23 eV."]}, "run_times": {"this_property": ["HSE06 single point with band energies (28 atoms, 4×4×4 k-mesh, bands at 5 k-points, spin-polarised): 4.0 min on 16 vCPUs (AMD EPYC).", "HSE06 single point (28 atoms, 4×4×4 k-mesh, spin-polarised): 10 min on 16 vCPUs (AMD EPYC).", "Together these used 3.8 vCPU-hours."]}}